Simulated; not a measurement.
{"material": "amorphous Si₇₄Sr₂₆ oxide", "nominal_atomic_percent": {"O": 63.5, "Si": 27.01, "Sr": 9.49}, "how_its_cells_were_made": "The learned potential PET-MAD-S 1.6 cooled 6 melts of about 100 atoms (starting temperature 3600 to 4400 K) at 80 to 96 K/ps, with its pressure corrected to DFT's, to 45% of their starting temperature, and then to 300 K in a few ps. VASP, in r²SCAN+rVV10 without spin, then relaxed each glass's atoms and volume at 0 K. Springs kept the hot anions from pairing. So fast a quench leaves more disorder than a real glass has, and the composition may really crystallise or unmix.", "cell": "Number 3 of 6. One cell's values scatter about the glass's.", "atoms_in_the_cell": {"O": 63, "Si": 27, "Sr": 9}, "structure": {"method": "A learned potential's quench, last relaxed in r²SCAN+rVV10 by our DFT code.", "cubic_cell_side_angstrom": 11.278, "positions_angstrom": {"O": [[2.67, 11.2, 2.27], [6.39, 3.25, 10.31], [2.44, 7.62, 5.64], [2.78, 11.16, 10.91], [8.7, 9.08, 8.88], [1.87, 10.05, 8.48], [6.97, 10.44, 0.35], [9.29, 0.37, 0.49], [6.82, 3.68, 5.87], [1.94, 2.62, 5.11], [4.06, 0.35, 4.35], [3.88, 1.69, 9.38], [11.16, 5.71, 4.71], [6.16, 1.78, 4.28], [6.24, 10.55, 5.44], [5.33, 3.8, 1.38], [8.59, 1.68, 5.5], [1.64, 7.59, 3.05], [1.07, 5.9, 10.12], [2.9, 5.17, 6.51], [8.7, 6.72, 4.91], [9.47, 5.51, 2.7], [8.04, 9.12, 2.37], [10.24, 8.01, 3.32], [6.25, 5.19, 7.87], [8.76, 5.18, 6.99], [4.58, 7.22, 7.15], [1.47, 2.7, 7.68], [3.51, 2.01, 0.74], [7.82, 4.27, 1.09], [7.08, 1.73, 1.0], [2.53, 6.59, 0.87], [6.84, 5.98, 2.92], [11.26, 0.76, 8.7], [5.92, 7.44, 9.36], [3.16, 3.99, 2.66], [6.0, 10.78, 2.82], [5.94, 1.82, 7.96], [10.78, 3.45, 9.12], [11.17, 8.09, 9.39], [8.71, 9.49, 4.89], [8.0, 3.19, 8.3], [1.73, 9.95, 4.39], [0.11, 7.55, 0.71], [7.96, 3.55, 3.57], [9.97, 7.41, 7.2], [4.54, 6.27, 4.69], [3.21, 4.4, 11.22], [3.77, 9.01, 3.67], [10.73, 9.89, 7.4], [4.85, 10.73, 8.22], [10.69, 1.98, 2.01], [1.22, 0.4, 6.46], [7.66, 1.01, 9.81], [0.77, 4.58, 1.09], [2.24, 9.06, 0.88], [5.75, 8.42, 1.41], [1.46, 2.16, 10.32], [7.22, 7.37, 6.92], [9.63, 6.21, 10.55], [10.09, 10.69, 2.86], [0.44, 11.03, 0.88], [3.65, 1.55, 6.79]], "Si": [[2.9, 1.48, 10.61], [6.64, 3.24, 0.63], [7.44, 4.27, 7.24], [8.69, 6.73, 6.52], [1.97, 10.65, 0.93], [7.77, 0.55, 0.1], [5.97, 6.81, 7.92], [10.02, 6.5, 3.92], [3.71, 3.51, 1.25], [1.84, 5.26, 0.16], [9.31, 9.38, 3.44], [11.05, 6.91, 10.49], [0.73, 10.85, 7.8], [7.52, 2.59, 4.8], [1.53, 7.73, 1.44], [5.71, 0.2, 4.29], [10.1, 8.67, 8.29], [3.62, 6.49, 5.99], [4.53, 0.97, 8.05], [0.53, 2.26, 8.96], [10.45, 0.46, 1.66], [2.31, 8.43, 4.28], [2.05, 1.78, 6.44], [6.61, 9.69, 1.78], [3.08, 10.57, 3.67], [6.94, 2.29, 9.12], [7.95, 4.9, 2.66]], "Sr": [[6.49, 8.19, 4.59], [10.08, 3.78, 0.08], [0.65, 3.63, 3.32], [4.2, 3.57, 4.96], [7.77, 7.9, 10.78], [3.76, 9.06, 9.32], [8.26, 10.94, 6.76], [4.64, 6.42, 2.26], [0.53, 5.04, 7.13]]}}, "density": {"method": "The volume that VASP's r²SCAN+rVV10 gave after the learned potential's quench.", "known_error": "It was 4% from the measured density (root mean square) in 45 oxide glasses and dense films.", "g_per_cm3": 2.96}, "thermal_conductivity": {"method": "Calculated by the harmonic theory of Allen and Feldman, in r²SCAN+rVV10 without spin, by our plane-wave PAW DFT code. That relaxed the cell's atoms again at its volume, to 0.003 eV/Å, and found its force constants by perturbation theory, at 500 eV and Γ. They were interpolated to 4×4×4 wavevectors, with the long-ranged forces of the Born charges. A mode's diffusivity sums its couplings to the others by the heat flux, and we gave that sum's delta function a Gaussian's standard deviation of 1.4 meV, which is four spacings of the lower half of the modes. The modes have Bose–Einstein statistics, and the structure is frozen at every temperature. Anharmonicity, the long free paths of sound waves, any electrons' heat and a film's interfaces are left out.", "known_error": "It usually reads low, and it failed its check on films. For about 55 bulk oxide glasses at room temperature, it gave a median 0.8 of the measured value, and 0.65 to 1.1 for eight in ten. About a quarter of those were measured as diffusivities, which we multiplied by our own heat capacities. For 19 oxide and nitride films the median was 0.8 too, but that range was 0.5 to 1.6, and it predicted the changes between one laboratory's films no better than assuming none. In–Zn and In–Ga–Zn oxides read 0.45 to 0.75, and no oxide of Hf or Zr could be checked. Other temperatures are nearly unchecked, and the cold values can be much lower still, as Si₃N₄'s was at 100 K.", "at_300_k_w_per_m_k": 0.67, "along_x_y_and_z_at_300_k_w_per_m_k": [0.638, 0.763, 0.608], "by_temperature_w_per_m_k": {"100 K": 0.376, "150 K": 0.487, "200 K": 0.566, "250 K": 0.624, "300 K": 0.67, "400 K": 0.735, "500 K": 0.778, "600 K": 0.807}}, "dielectric_response": {"method": "Perturbation theory in r²SCAN+rVV10 by our DFT code, on a shifted 2×2×2 mesh, with the ions' part from the harmonic modes at Γ. One soft mode can dominate that part in a cell.", "known_error": "These weren't themselves checked against measurements. In 356 oxide cells both constants were a median 2% above those of a method in VASP, whose static constant erred by about 25% against measured oxides. That one was 1.6 to 1.8 times too high for five of nine films with much La or Zr, and only 0.4 to 0.6 of the four highest measured constants, those of Nb₂O₅, SrTa₂O₆, LaLuO₃ and a bismuth borate.", "electronic_dielectric_constant": 2.44, "static_dielectric_constant": 6.43, "mean_born_charges_e": {"O": -1.67, "Si": 3.08, "Sr": 2.43}}, "run_times": ["r²SCAN+rVV10 relaxation, perturbation theory with a field and Allen–Feldman sums in our DFT code (99 atoms): 436 s on 16 vCPUs (AMD EPYC)."]}